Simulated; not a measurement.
{"material": "amorphous SiO₂/largely crystalline HfO₂ with an oxide layer of 50% Ba and 50% Te", "family": "dipole layers between amorphous silica and largely crystalline hafnia", "design": {"dopant": "Te", "codopant": "Ba", "share": 50}, "added_cations_1e14_per_cm2": {"Ba": 3.63, "Te": 3.63}, "method": "Learned potentials made this structure. NEP89 quenched the two films, and PET-MAD relaxed them, and then, with every mass set to 25 u, melted the middle of the stack at 5000 K, held it at 3200 K for 4.5 ps, cooled it to 1400 K in 9 ps and then to 100 K, and relaxed it. r²SCAN at 500 eV (PAW, Γ point, dipole correction) then relaxed it for up to 12 steps, towards 0.12 eV/Å. Atoms tagged 0 stayed where the potentials put them, and those tagged 2 moved as one body. The undoped stacks' and crystalline oxides' values were calculated beforehand in the DFT code, with the same PAW files. A threshold shift is the vacuum step of a blank, which is the same stack with a layer of HfO₂, less this stack's.", "check_against_measurements": "This method missed its check: for six elements, differences between mean shifts were 0.32 V off, where 0.25 was allowed and predicting no change gives 0.44. That supports a large change's direction, and not its size. The other quantities are unchecked. No measured shift was compared for Ba. No measured shift was compared for Te.", "limits": "There is no silicon channel, gate metal or fixed charge, and the layer was put at the interface by hand. The potentials have no explicit long-range electrostatics. PET-MAD's energies favour large dipoles more than r²SCAN's do, so it probably exaggerates differences between layers. The slab's free faces can set its gap. The melt's height is fixed by an assumed volume for each oxide, which the added thickness mostly repeats.", "note": "This is one small glass. Its step scatters from glass to glass by 0.6 to 1.2 V, depending on the layer, so only the mean of many is a prediction. A state's shares are as the DFT code divides it among the atoms, and another division would give other shares.", "zero_of_the_shifts": "The blank only adds HfO₂ to HfO₂, which should shift nothing, yet its vacuum step lies 0.26 ± 0.05 V from that of the stack with no layer, for an unknown cause. So the zero of these shifts is unsure by about that much, and those from the blank were mostly more negative than the measured ones.", "threshold_shift_of_all_cells_V": {"mean": -1.042, "standard_error": 0.08, "cells": 127, "mean_from_the_stack_with_no_layer": -0.766}, "r2SCAN": {"vacuum_step_hafnia_less_silica_eV": -1.431, "slab_gap_eV": 2.342, "highest_filled_state_shares": {"O": 0.94, "Si": 0.05, "Hf": 0.0, "Ba": 0.01, "Te": 0.0}, "lowest_empty_state_shares": {"O": 0.46, "Si": 0.0, "Hf": 0.07, "Ba": 0.02, "Te": 0.45}, "threshold_shift_V": 0.042, "largest_force_left_eV_per_angstrom": 0.099, "dopants": {"Ba": {"effective_coordination_number": 5.33, "oxygen_bond_angstrom": 2.666, "share_of_its_oxygens_on_Si": 0.57, "share_of_its_oxygens_on_Hf": 0.43}, "Te": {"effective_coordination_number": 3.63, "oxygen_bond_angstrom": 1.956, "share_of_its_oxygens_on_Si": 0.2, "share_of_its_oxygens_on_Hf": 0.8}}, "Si_O_Si_bridges": 45, "oxygens_on_one_Si": 7, "O_O_bonds": 0}, "structure_from_the_learned_potentials": {"cell_angstrom": [10.5, 10.5, 30.0], "elements": "O O O Si O O Si Si O O O O O O Si O O Si Si O O O Si O O Si Si Si Si O O O Si Si O O O O O O O O O Si O Si O O O O O O Si Si Si O Si O Si O Si O O Si O Si Si O O O O O O O Hf O O O Hf O O O Hf O O O O Hf Hf Hf O Hf Hf Hf O Hf Hf O Hf O Hf Hf O O O Hf Hf O O O O O Hf O O O Hf O O O Hf Hf O Hf O Hf Hf O O O O O O O O O Hf O O O O O O O O O Ba O Ba Te O Ba O O O Te Te Ba O O O Te O O", "tags": "00101011101100111000011000001111010101111000110011001100011111110000110021212221121112122211212111211121221221111212221222212111111222112222121211111111111111111111", "positions_angstrom": [[1.993, 1.491, 8.932], [4.124, 2.274, 7.536], [2.203, 8.436, 13.266], [9.264, 4.665, 6.011], [8.525, 8.581, 9.852], [5.684, 2.677, 5.504], [4.62, 9.738, 9.578], [3.865, 3.815, 11.278], [8.284, 0.471, 10.549], [8.797, 4.752, 7.566], [7.28, 9.21, 12.1], [0.973, 5.672, 9.763], [2.145, 7.383, 7.996], [10.11, 0.345, 8.688], [6.6, 5.233, 10.825], [10.054, 8.336, 13.294], [3.654, 3.448, 9.733], [0.971, 0.713, 7.925], [4.201, 2.12, 5.93], [4.209, 0.537, 5.568], [8.827, 8.846, 6.021], [4.182, 2.474, 12.142], [8.726, 10.098, 9.258], [0.707, 1.694, 6.642], [6.186, 9.282, 6.0], [2.077, 8.446, 6.763], [9.853, 7.606, 6.331], [4.667, 9.713, 6.388], [4.873, 0.982, 12.032], [0.884, 6.832, 15.028], [7.742, 4.544, 11.763], [6.742, 4.771, 9.28], [0.854, 7.152, 8.96], [8.902, 3.432, 11.356], [7.365, 2.613, 7.635], [5.123, 4.863, 11.406], [4.688, 10.034, 7.977], [3.261, 9.216, 10.129], [0.853, 6.292, 12.435], [0.673, 8.21, 10.118], [3.857, 10.497, 12.913], [10.065, 7.369, 7.957], [2.804, 2.816, 5.357], [7.881, 3.848, 8.553], [4.982, 0.619, 10.466], [7.9, 0.559, 12.176], [1.689, 9.894, 7.368], [1.978, 3.761, 7.634], [10.387, 4.047, 11.606], [6.911, 6.803, 11.11], [3.549, 8.567, 6.088], [7.71, 10.076, 8.024], [3.519, 9.189, 13.901], [1.042, 5.161, 11.299], [2.926, 2.761, 8.503], [8.186, 3.61, 5.338], [1.425, 3.113, 6.248], [5.877, 8.731, 9.822], [9.414, 9.427, 14.375], [8.874, 0.134, 13.443], [7.156, 8.391, 10.706], [8.616, 2.141, 12.22], [6.362, 1.013, 12.682], [0.904, 7.457, 13.53], [9.304, 6.249, 5.595], [7.235, 2.443, 6.013], [7.643, 9.903, 6.414], [7.726, 0.898, 5.722], [8.769, 3.227, 9.748], [2.478, 4.492, 11.733], [0.268, 4.088, 5.678], [0.856, 7.983, 5.779], [8.316, 4.894, 24.609], [9.36, 8.377, 21.081], [1.772, 3.141, 24.233], [2.538, 4.95, 15.88], [8.313, 1.394, 24.605], [0.3, 10.142, 22.848], [9.686, 8.391, 23.134], [1.12, 2.919, 16.182], [4.172, 1.443, 20.98], [0.298, 3.143, 22.846], [5.533, 8.434, 19.365], [4.807, 8.298, 14.141], [6.875, 3.432, 18.876], [3.023, 10.149, 22.65], [6.944, 1.431, 20.589], [1.772, 10.142, 24.236], [1.772, 6.64, 24.229], [7.023, 6.641, 24.237], [9.424, 3.265, 18.911], [2.763, 3.108, 20.513], [4.438, 8.394, 23.132], [2.833, 10.104, 20.563], [3.066, 8.394, 24.602], [8.228, 10.069, 20.501], [8.145, 6.703, 20.558], [6.197, 1.783, 17.194], [7.019, 3.141, 24.234], [1.726, 8.493, 20.208], [8.148, 3.199, 20.607], [0.183, 4.985, 19.138], [0.623, 1.392, 24.662], [4.544, 5.046, 17.343], [3.066, 4.891, 24.6], [9.686, 1.392, 23.134], [0.02, 1.402, 18.912], [5.875, 8.395, 24.662], [5.548, 3.14, 22.844], [4.194, 3.052, 18.97], [9.652, 10.156, 19.098], [1.785, 6.25, 18.554], [5.498, 1.285, 19.247], [3.025, 6.643, 22.646], [6.934, 8.44, 20.787], [5.551, 6.643, 22.847], [4.434, 1.391, 23.134], [0.625, 4.894, 24.659], [9.458, 4.852, 20.98], [8.274, 10.142, 22.651], [7.021, 10.142, 24.234], [9.684, 4.892, 23.134], [8.316, 8.392, 24.607], [5.506, 4.975, 19.446], [0.625, 8.389, 24.66], [2.586, 6.715, 20.524], [2.968, 3.405, 17.21], [9.426, 6.525, 19.039], [4.136, 4.85, 20.932], [1.655, 1.261, 20.263], [1.6, 3.292, 18.723], [8.273, 6.642, 22.651], [0.301, 6.641, 22.84], [5.874, 4.892, 24.659], [6.711, 10.063, 18.856], [6.611, 6.621, 19.096], [4.437, 4.892, 23.13], [5.872, 1.391, 24.66], [3.019, 3.137, 22.647], [3.065, 1.393, 24.61], [1.28, 0.472, 17.462], [8.27, 3.145, 22.65], [8.915, 1.404, 17.304], [5.552, 10.143, 22.841], [4.187, 10.174, 19.049], [8.224, 8.728, 15.214], [6.023, 10.059, 15.935], [3.058, 9.774, 15.38], [6.92, 7.077, 13.809], [7.792, 2.87, 17.208], [4.194, 8.403, 21.013], [0.076, 8.282, 17.536], [1.586, 4.9, 20.719], [6.897, 4.859, 20.895], [10.308, 5.175, 16.962], [0.692, 4.748, 15.385], [1.759, 0.83, 15.66], [1.347, 10.137, 11.194], [4.104, 6.762, 19.138], [0.141, 9.867, 15.328], [5.164, 7.969, 17.231], [3.633, 6.757, 17.208], [3.443, 1.727, 16.337], [9.472, 1.494, 20.908]]}, "structure_after_r2SCAN": {"cell_angstrom": [10.5, 10.5, 30.0], "elements": "O O O Si O O Si Si O O O O O O Si O O Si Si O O O Si O O Si Si Si Si O O O Si Si O O O O O O O O O Si O Si O O O O O O Si Si Si O Si O Si O Si O O Si O Si Si O O O O O O O Hf O O O Hf O O O Hf O O O O Hf Hf Hf O Hf Hf Hf O Hf Hf O Hf O Hf Hf O O O Hf Hf O O O O O Hf O O O Hf O O O Hf Hf O Hf O Hf Hf O O O O O O O O O Hf O O O O O O O O O Ba O Ba Te O Ba O O O Te Te Ba O O O Te O O", "tags": "00101011101100111000011000001111010101111000110011001100011111110000110021212221121112122211212111211121221221111212221222212111111222112222121211111111111111111111", "positions_angstrom": [[1.993, 1.491, 8.932], [4.124, 2.274, 7.536], [2.466, 8.44, 13.065], [9.264, 4.665, 6.011], [8.532, 8.608, 9.868], [5.684, 2.677, 5.504], [4.659, 9.803, 9.581], [3.902, 3.862, 11.257], [8.329, 0.523, 10.529], [8.797, 4.752, 7.566], [7.36, 9.288, 12.115], [0.997, 5.666, 9.725], [2.145, 7.383, 7.996], [10.11, 0.345, 8.688], [6.64, 5.284, 10.838], [10.329, 8.537, 13.21], [3.64, 3.465, 9.73], [0.971, 0.713, 7.925], [4.201, 2.12, 5.93], [4.209, 0.537, 5.568], [8.827, 8.846, 6.021], [4.238, 2.518, 12.115], [8.732, 10.111, 9.253], [0.707, 1.694, 6.642], [6.186, 9.282, 6.0], [2.077, 8.446, 6.763], [9.853, 7.606, 6.331], [4.667, 9.713, 6.388], [4.98, 1.059, 11.949], [1.222, 6.938, 14.872], [7.788, 4.576, 11.76], [6.777, 4.802, 9.294], [0.854, 7.152, 8.96], [8.952, 3.477, 11.332], [7.365, 2.613, 7.635], [5.157, 4.896, 11.379], [4.688, 10.034, 7.977], [3.292, 9.355, 10.165], [0.879, 6.363, 12.351], [0.697, 8.222, 10.11], [4.067, 10.513, 12.829], [10.065, 7.369, 7.957], [2.804, 2.816, 5.357], [7.881, 3.848, 8.553], [5.101, 0.711, 10.386], [7.983, 0.614, 12.148], [1.689, 9.894, 7.368], [1.978, 3.761, 7.634], [10.437, 4.083, 11.592], [6.957, 6.846, 11.168], [3.549, 8.567, 6.088], [7.71, 10.076, 8.024], [3.788, 9.143, 13.731], [1.085, 5.193, 11.265], [2.926, 2.761, 8.503], [8.186, 3.61, 5.338], [1.425, 3.113, 6.248], [5.879, 8.767, 9.884], [9.718, 9.618, 14.332], [8.892, 0.217, 13.468], [7.174, 8.431, 10.744], [8.714, 2.188, 12.212], [6.455, 1.116, 12.636], [1.123, 7.563, 13.381], [9.304, 6.249, 5.595], [7.235, 2.443, 6.013], [7.643, 9.903, 6.414], [7.726, 0.898, 5.722], [8.798, 3.245, 9.736], [2.518, 4.535, 11.745], [0.268, 4.088, 5.678], [0.856, 7.983, 5.779], [9.091, 5.188, 24.232], [10.126, 8.686, 20.686], [2.547, 3.436, 23.856], [3.158, 5.162, 15.517], [9.089, 1.689, 24.228], [1.075, 10.437, 22.471], [10.462, 8.686, 22.757], [1.909, 3.064, 15.891], [4.952, 1.713, 20.592], [1.073, 3.438, 22.469], [6.305, 8.692, 18.974], [5.069, 8.24, 13.95], [7.906, 3.954, 18.251], [3.798, 10.443, 22.273], [7.712, 1.843, 20.101], [2.548, 10.436, 23.858], [2.548, 6.935, 23.852], [7.798, 6.936, 23.86], [10.481, 3.494, 18.84], [3.619, 3.446, 20.117], [5.214, 8.688, 22.754], [3.588, 10.394, 20.194], [3.842, 8.688, 24.224], [8.967, 10.358, 20.135], [8.935, 6.997, 20.173], [6.87, 2.019, 16.841], [7.794, 3.436, 23.857], [2.484, 8.789, 19.867], [8.979, 3.491, 20.21], [0.98, 5.275, 18.814], [1.399, 1.687, 24.284], [5.271, 5.312, 16.884], [3.842, 5.186, 24.222], [10.461, 1.686, 22.757], [0.794, 1.664, 18.61], [6.65, 8.69, 24.284], [6.324, 3.435, 22.466], [5.095, 3.329, 18.553], [10.314, 10.479, 18.681], [2.56, 6.603, 18.172], [6.218, 1.503, 18.865], [3.8, 6.938, 22.268], [7.681, 8.702, 20.424], [6.326, 6.938, 22.47], [5.209, 1.686, 22.757], [1.401, 5.189, 24.282], [10.226, 5.221, 20.641], [9.049, 10.437, 22.273], [7.797, 10.437, 23.856], [10.46, 5.187, 22.757], [9.092, 8.686, 24.23], [6.327, 5.254, 19.001], [1.401, 8.684, 24.283], [3.386, 7.027, 20.158], [3.804, 3.611, 16.765], [10.225, 6.813, 18.674], [4.957, 5.112, 20.53], [2.447, 1.572, 19.882], [2.568, 3.68, 18.321], [9.048, 6.937, 22.274], [1.076, 6.936, 22.462], [6.65, 5.186, 24.281], [7.442, 10.338, 18.537], [7.406, 6.923, 18.687], [5.213, 5.186, 22.752], [6.648, 1.686, 24.283], [3.795, 3.432, 22.269], [3.84, 1.688, 24.232], [1.987, 0.704, 17.155], [9.046, 3.44, 22.272], [9.688, 1.948, 16.95], [6.328, 10.438, 22.464], [4.902, 10.423, 18.649], [8.65, 8.842, 15.247], [6.325, 10.396, 15.409], [3.388, 9.758, 15.221], [7.331, 7.146, 13.901], [8.371, 3.141, 16.586], [4.956, 8.675, 20.622], [0.812, 8.6, 17.222], [2.401, 5.211, 20.369], [7.671, 5.096, 20.45], [10.937, 5.16, 16.714], [1.309, 4.855, 15.118], [2.38, 1.032, 15.351], [1.342, 10.199, 11.182], [4.89, 6.987, 18.746], [0.503, 10.217, 15.08], [5.828, 8.249, 16.846], [4.318, 7.023, 16.834], [4.16, 1.834, 15.906], [10.213, 1.681, 20.602]]}, "run_times": ["melt and quench of 2 cells with the learned potential PET-MAD, 64 runs (164 atoms): 2,436 to 5,922 s each on 4 vCPUs (AMD EPYC, Intel Xeon).", "r²SCAN relaxation, 127 runs (164 atoms): 134 to 1,048 s each on 16 vCPUs (AMD EPYC, Intel Xeon).", "HSE06 single point, 4 runs (164 atoms): 400 to 877 s each on 16 vCPUs (AMD EPYC, Intel Xeon)."]}